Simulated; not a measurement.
{"formula": "NiZrTe2", "space_group": "Cmce", "property": "electric field gradients and quadrupole couplings", "method": {"name": "r²SCAN+rVV10", "program": "our DFT code", "known_error": "In our tests on 74 crystals, 83 quadrupole couplings of various elements lay typically 10% from the measured ones, and within 25% four times in five, though small ones can be far off."}, "notes": ["The gradients are for atoms at rest. Vzz is the tensor's principal value of largest size. A coupling is the size of eQVzz/h, for the isotope's tabulated quadrupole moment Q (Stone, IAEA, INDC(NDS)-0833, 2021). A site's number counts its element's sites in the structure's order.", "Spin–orbit coupling is left out, which can move the gradients at and beside Te. In our tests it moved some heavy elements' by next to nothing, and Bi's in Bi₂Se₃ by over half.", "The gradient at Ni is less sure than the known error says. In our repeats of gradients over 0.3 × 10²¹ V/m² that passed our other checks, our DFT code's and VASP's sizes differed by over a quarter at 17 of 48 sites of Ni and 12 of 44 of Ir, against 4% of all others."], "caution": "Some of these results are doubtful; see the notes after them.", "values": {"sites": {"Ni": {"Vzz_1e21_V_per_m2": 0.76, "asymmetry": 0.73, "Vzz_axis": "along a", "isotope": "61Ni", "quadrupole_coupling_size_MHz": 2.97, "highest_NQR_line_MHz": 1.61}, "Zr": {"Vzz_1e21_V_per_m2": 8.21, "asymmetry": 0.46, "isotope": "91Zr", "quadrupole_coupling_size_MHz": 34.9, "highest_NQR_line_MHz": 10.1}, "Te1": {"Vzz_1e21_V_per_m2": 21.0, "asymmetry": 0.46}, "Te2": {"Vzz_1e21_V_per_m2": 17.2, "asymmetry": 0.63}}}, "structure": {"cell": {"a": 8.033, "b": 14.698, "c": 6.698}, "sites": [["Ni", "8f", 0, 0.0607, 0.1438], ["Zr", "8d", 0.2892, 0, 0], ["Te", "8e", 0.25, 0.1601, 0.25], ["Te", "8f", 0, 0.1084, 0.7656]], "relaxed_in": "r²SCAN+rVV10", "starting_structure": "a calculated one from the Alexandria database"}, "ground_state": {"method": "r²SCAN+rVV10", "program": "our DFT code", "energy_above_hull_meV_per_atom": 14, "magnetic_order": "none"}, "notes_on_the_results": {"notes": ["At Ni, a coarser mesh of k-points changes the gradient by 7%.", "By Löwdin's projections, Ni's d orbitals hold 8.93 electrons, and dxy + dx²−y² − (dxz + dyz)/2 − dz² is +0.10, with z along the axis of Vzz. These counts move charge from anions to cations, so they compare only between sites with like neighbours, and to about 0.03 electron. A positive imbalance makes Vzz more positive, but uneven p orbitals, which aren't counted, often outweigh it.", "At Zr, Te1 and Te2, a coarser mesh of k-points may change the gradient by up to a quarter, or by 0.04 × 10²¹ V/m² where it is small."]}, "run_times": {"this_property": ["Our DFT code, r²SCAN+rVV10 single point with electric field gradients, 2 runs (16 atoms): 25 s (240 k-points) and 46 s (504 k-points) on 16 vCPUs.", "Our DFT code, r²SCAN+rVV10 single point (16 atoms, 240 k-points): 20 s on 16 vCPUs (AMD EPYC).", "Together these used 24 vCPU-minutes."]}}